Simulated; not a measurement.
{"material": "amorphous Zr₀.₇Si₀.₃O₂ on monolayer WSe₂", "family": "amorphous insulators on monolayer channels", "design": {"channel": "WSe2", "host": "Zr", "guest": "Si", "share": 0.3, "nitrogen": 0}, "what": "one periodic stack of amorphous Zr₀.₇Si₀.₃O₂ and monolayer WSe₂, with two interfaces", "formula": "W12Zr28H8O84Se24Si12", "method": "A stack is periodic, with one perfect trigonal prismatic sheet of 12 formula units between the two faces of a film of the insulator. The film was melted and quenched alone by the learned potential PET-MAD, with every mass set to 25 u, and four hydrogens on each face, which extra anions balance (two H₂O in an oxide). Restraints kept it within 21 Å, the anions apart, and each hydrogen on an anion near its face. That potential, with D3's dispersion, laid the sheet on the film and set the stack's height. Then r²SCAN+rVV10 relaxed its atoms for up to about eight steps at Γ, and r²SCAN at one other k-point lined up the sheet and the film's middle by the potentials at their atoms. The insulator's edges are medians over 6 cells of the glass alone, which PET-MAD quenched and r²SCAN relaxed. They are from PBE0 with 1/ε∞ of exact exchange, in one snapshot of PET-MAD's zero-point and 300 K vibrations. The sheet is cut from the 2H crystal, as r²SCAN+rVV10 relaxes that. Its edges are the free sheet's in HSE06, each moved as spin–orbit coupling moves r²SCAN's. The code is our DFT code, but for the crystal, the spin–orbit shifts and the glass's ε∞, which are VASP's.", "check_against_measurements": {"summary": "This method failed its check, against 20 barriers for holes by photoemission on MoS₂ and WS₂ of one or more layers. A change of insulator was 1.31 eV off (root mean square), where 0.5 was allowed and predicting no change gives 1.28. The values were 1.0 eV off, and the worst, one each of TiO₂ and ZnO, 2.5 eV. Three changes of channel on silica were 0.95 eV off, against 0.57. Six conduction edges by internal photoemission were from 0.4 eV too low to 1.4 eV too high. These figures are from before hydrogen was tethered to the anions in the melt. The channel's gap, which the barrier for electrons subtracts, is unchecked, as are the density, the permittivity and the bonds.", "properties": {}}, "caveats": ["The barriers rest on the dipoles of the film's faces, which the potential and the assumed amount of hydrogen set, and the standard errors leave that out. The potential feels no long-range field, and nothing keeps a film unpolarised. So a stack's barriers are for the film's middle, between faces whose own can differ by 2 eV. An insulator that is grown on a sheet may meet it quite differently, and its screening of the sheet's gap isn't included.", "A stack has a gap if r²SCAN gives it over 0.3 eV at its one k-point. The others are averaged in, and the mean is unsound if they are the majority.", "By our own rule, a cell is partly crystallised if its cations' strongest Bragg peak is over half a perfect crystal's. Glassy ones have 0.15 to 0.4 of it, and some lie between.", "The hybrid's gaps of these glasses can miss those of real films by about 2 eV either way. Silica's is 9.9 eV against a measured 8.9 (Afanas'ev and Stesmans, 2000).", "The quick quench leaves defects in some films, such as molecules of water, or silicon with under four anions."], "this_stack": {"electron_barrier_ev": 1.106, "hole_barrier_ev": 3.356, "r2scan_gap_at_one_k_point_ev": 2.264}, "mean_of_all_stacks": {"electron_barrier_ev": 1.121, "hole_barrier_ev": 3.341, "percent_with_a_gap": 100.0}, "partly_crystallised": false, "strongest_bragg_peak_of_the_cations": 0.37, "closest_pair_across_without_hydrogen": {"atoms": "Se–O", "angstrom": 2.96}, "hydrogens_on_no_anion": 0, "oxygens_with_two_or_more_hydrogens": 1, "silicons_with_under_four_anions": 0, "quench_ps": 13.8, "structure_from_learned_potential": {"lattice_angstrom": [[11.424, 0.0, 0.0], [-5.712, 9.894, 0.0], [0.0, 0.0, 25.502]], "sites_fractional": [["W", 0.1812, 0.6703, 0.0526], ["Se", 0.8477, 0.3374, 0.987], ["Se", 0.8495, 0.3365, 0.1164], ["W", 0.3477, 0.0029, 0.0527], ["Se", 0.014, 0.6696, 0.9873], ["Se", 0.0147, 0.6703, 0.118], ["W", 0.1817, 0.17, 0.0528], ["Se", 0.8466, 0.8345, 0.9876], ["Se", 0.8485, 0.8367, 0.1182], ["W", 0.3475, 0.504, 0.0533], ["Se", 0.0138, 0.1686, 0.9879], ["Se", 0.0144, 0.1704, 0.1174], ["W", 0.5138, 0.837, 0.0534], ["Se", 0.1825, 0.5045, 0.9869], ["Se", 0.1799, 0.5031, 0.1178], ["W", 0.5151, 0.3368, 0.0535], ["Se", 0.1815, 0.0034, 0.9873], ["Se", 0.1812, 0.0033, 0.1178], ["W", 0.6814, 0.6698, 0.0536], ["Se", 0.3499, 0.3384, 0.9884], ["Se", 0.3475, 0.3366, 0.1182], ["W", 0.847, 0.0019, 0.0527], ["Se", 0.5149, 0.6707, 0.9888], ["Se", 0.5142, 0.6702, 0.1187], ["W", 0.6811, 0.1694, 0.0522], ["Se", 0.3482, 0.8368, 0.9875], ["Se", 0.347, 0.8367, 0.1184], ["W", 0.8486, 0.5037, 0.0529], ["Se", 0.5143, 0.1706, 0.9874], ["Se", 0.5151, 0.1695, 0.1179], ["W", 0.0145, 0.8365, 0.0526], ["Se", 0.6817, 0.5033, 0.989], ["Se", 0.682, 0.5029, 0.1187], ["W", 0.0156, 0.3374, 0.0518], ["Se", 0.6803, 0.0019, 0.9875], ["Se", 0.6816, 0.0041, 0.118], ["O", 0.8134, 0.7931, 0.573], ["O", 0.9358, 0.2415, 0.5381], ["O", 0.8774, 0.8061, 0.6741], ["O", 0.0561, 0.6329, 0.5505], ["Zr", 0.4674, 0.2192, 0.385], ["Zr", 0.9223, 0.2201, 0.3579], ["O", 0.0853, 0.4644, 0.717], ["O", 0.6735, 0.0512, 0.5623], ["Zr", 0.4707, 0.0101, 0.7429], ["O", 0.8277, 0.1974, 0.4348], ["Zr", 0.3109, 0.7874, 0.4804], ["O", 0.4846, 0.3322, 0.8568], ["Si", 0.2641, 0.0512, 0.6466], ["Zr", 0.1608, 0.0095, 0.4651], ["Zr", 0.9772, 0.154, 0.473], ["O", 0.9134, 0.0534, 0.3984], ["Zr", 0.6306, 0.853, 0.6866], ["O", 0.9203, 0.3194, 0.7917], ["Zr", 0.8077, 0.1295, 0.7571], ["O", 0.1523, 0.1687, 0.4239], ["O", 0.8031, 0.5879, 0.6294], ["O", 0.7873, 0.9783, 0.6362], ["Zr", 0.8406, 0.1694, 0.6062], ["O", 0.0872, 0.5969, 0.807], ["O", 0.154, 0.3559, 0.3643], ["Zr", 0.4646, 0.8482, 0.3634], ["O", 0.8481, 0.2111, 0.6859], ["O", 0.035, 0.419, 0.6148], ["O", 0.0393, 0.8103, 0.5973], ["O", 0.5207, 0.401, 0.6211], ["Zr", 0.0668, 0.4533, 0.533], ["O", 0.2893, 0.5615, 0.6537], ["O", 0.1296, 0.6666, 0.6496], ["Zr", 0.7837, 0.3663, 0.4283], ["O", 0.0236, 0.1692, 0.7379], ["O", 0.5221, 0.2387, 0.3016], ["O", 0.5988, 0.3888, 0.4219], ["Zr", 0.2609, 0.4933, 0.4284], ["O", 0.5085, 0.8491, 0.5109], ["O", 0.0212, 0.7395, 0.3387], ["O", 0.4555, 0.0877, 0.8102], ["Zr", 0.7769, 0.6304, 0.7317], ["O", 0.2453, 0.5869, 0.496], ["O", 0.5285, 0.7943, 0.3025], ["Zr", 0.9641, 0.016, 0.6823], ["O", 0.6067, 0.5864, 0.8898], ["O", 0.7705, 0.5529, 0.5159], ["O", 0.1861, 0.936, 0.8448], ["O", 0.3382, 0.2685, 0.3501], ["O", 0.7427, 0.3226, 0.2249], ["O", 0.5337, 0.7727, 0.6082], ["O", 0.2607, 0.144, 0.5993], ["O", 0.4494, 0.9535, 0.4333], ["O", 0.5279, 0.3342, 0.5281], ["Si", 0.6187, 0.4792, 0.8495], ["Si", 0.135, 0.529, 0.6585], ["Zr", 0.7373, 0.3197, 0.3027], ["O", 0.1433, 0.0217, 0.6859], ["O", 0.9378, 0.7616, 0.7716], ["O", 0.8981, 0.3848, 0.3633], ["Zr", 0.116, 0.788, 0.793], ["Zr", 0.7905, 0.8567, 0.4172], ["Si", 0.1622, 0.8143, 0.3716], ["O", 0.5291, 0.9625, 0.6665], ["Si", 0.1697, 0.21, 0.5799], ["O", 0.7457, 0.3098, 0.6151], ["O", 0.8596, 0.5832, 0.4146], ["O", 0.6367, 0.2119, 0.4821], ["Si", 0.8852, 0.7496, 0.6165], ["Zr", 0.5732, 0.5094, 0.48], ["O", 0.6583, 0.7098, 0.4678], ["O", 0.8732, 0.5263, 0.7277], ["O", 0.7542, 0.4783, 0.871], ["O", 0.795, 0.7389, 0.3601], ["O", 0.3974, 0.4513, 0.4461], ["O", 0.3786, 0.1478, 0.461], ["O", 0.3645, 0.3722, 0.6905], ["O", 0.0362, 0.1564, 0.6195], ["O", 0.6487, 0.5467, 0.7913], ["O", 0.2935, 0.7777, 0.5654], ["O", 0.2774, 0.9232, 0.6271], ["Zr", 0.9756, 0.6768, 0.4832], ["O", 0.1377, 0.7168, 0.4241], ["Zr", 0.3334, 0.1387, 0.8392], ["O", 0.934, 0.464, 0.4824], ["O", 0.2571, 0.3721, 0.5771], ["O", 0.6689, 0.1944, 0.7468], ["O", 0.1964, 0.9651, 0.3916], ["Si", 0.0663, 0.4582, 0.7823], ["Zr", 0.4394, 0.5421, 0.6242], ["O", 0.0746, 0.1432, 0.3185], ["Zr", 0.6932, 0.4352, 0.5807], ["Si", 0.4925, 0.1865, 0.5068], ["O", 0.5965, 0.9404, 0.7589], ["O", 0.7907, 0.9702, 0.492], ["Zr", 0.4755, 0.9322, 0.591], ["Si", 0.1557, 0.7617, 0.5976], ["O", 0.6462, 0.9164, 0.4042], ["Zr", 0.6419, 0.0287, 0.4692], ["O", 0.2923, 0.8392, 0.3382], ["O", 0.5416, 0.5847, 0.5521], ["O", 0.4472, 0.0687, 0.5484], ["O", 0.8074, 0.1796, 0.2995], ["Si", 0.474, 0.3232, 0.6776], ["Zr", 0.6566, 0.7981, 0.5429], ["Si", 0.8622, 0.6425, 0.3548], ["O", 0.4106, 0.1563, 0.678], ["O", 0.5855, 0.6552, 0.6856], ["O", 0.3627, 0.6908, 0.4089], ["Zr", 0.2125, 0.3115, 0.7467], ["O", 0.0932, 0.3548, 0.4656], ["O", 0.1088, 0.126, 0.5232], ["O", 0.1805, 0.8646, 0.5002], ["O", 0.6161, 0.3867, 0.7074], ["O", 0.6378, 0.2116, 0.3742], ["O", 0.179, 0.2021, 0.878], ["O", 0.8045, 0.95, 0.7342], ["O", 0.2755, 0.8688, 0.7462], ["Si", 0.1886, 0.2313, 0.3648], ["O", 0.1854, 0.4233, 0.8001], ["Zr", 0.774, 0.348, 0.6981], ["O", 0.2783, 0.2068, 0.7796], ["O", 0.9603, 0.8528, 0.4586], ["O", 0.7815, 0.5135, 0.3168], ["H", 0.7532, 0.2518, 0.2093], ["H", 0.4756, 0.2647, 0.277], ["H", 0.04, 0.0471, 0.3183], ["H", 0.5913, 0.783, 0.2813], ["H", 0.1176, 0.1729, 0.9077], ["H", 0.7973, 0.4464, 0.8472], ["H", 0.1849, 0.2846, 0.865], ["H", 0.535, 0.6035, 0.8809]]}, "structure_after_r2scan": {"lattice_angstrom": [[11.424, 0.0, 0.0], [-5.712, 9.894, 0.0], [0.0, 0.0, 25.502]], "sites_fractional": [["W", 0.2032, 0.6901, 0.052], ["Se", 0.87, 0.3573, 0.9862], ["Se", 0.872, 0.3572, 0.1165], ["W", 0.37, 0.0232, 0.052], ["Se", 0.0363, 0.6899, 0.9863], ["Se", 0.0368, 0.6905, 0.1175], ["W", 0.2044, 0.1904, 0.0523], ["Se", 0.8686, 0.8551, 0.9866], ["Se", 0.8703, 0.8562, 0.1179], ["W", 0.3699, 0.5236, 0.0526], ["Se", 0.0352, 0.1885, 0.9876], ["Se", 0.0366, 0.1901, 0.1173], ["W", 0.5361, 0.857, 0.0527], ["Se", 0.2044, 0.524, 0.9863], ["Se", 0.2028, 0.5234, 0.1176], ["W", 0.5372, 0.3571, 0.0526], ["Se", 0.204, 0.0239, 0.9864], ["Se", 0.2034, 0.0232, 0.1175], ["W", 0.7031, 0.6893, 0.0527], ["Se", 0.3715, 0.3581, 0.987], ["Se", 0.3702, 0.3568, 0.118], ["W", 0.8686, 0.0216, 0.0524], ["Se", 0.5367, 0.6908, 0.9876], ["Se", 0.5365, 0.6901, 0.1182], ["W", 0.7036, 0.19, 0.0518], ["Se", 0.3702, 0.8566, 0.9866], ["Se", 0.369, 0.8566, 0.1178], ["W", 0.87, 0.5236, 0.0522], ["Se", 0.5366, 0.1906, 0.9865], ["Se", 0.5366, 0.1894, 0.1175], ["W", 0.0366, 0.8568, 0.0519], ["Se", 0.7038, 0.5234, 0.9875], ["Se", 0.7038, 0.523, 0.1184], ["W", 0.0375, 0.3576, 0.0516], ["Se", 0.7025, 0.0224, 0.9868], ["Se", 0.7033, 0.0239, 0.1179], ["O", 0.8068, 0.7904, 0.5725], ["O", 0.9282, 0.2345, 0.5386], ["O", 0.8713, 0.8035, 0.6733], ["O", 0.0496, 0.6268, 0.5509], ["Zr", 0.4581, 0.2046, 0.3861], ["Zr", 0.9158, 0.2135, 0.3578], ["O", 0.0821, 0.459, 0.7164], ["O", 0.666, 0.0462, 0.5627], ["Zr", 0.4646, 0.0032, 0.744], ["O", 0.8204, 0.1915, 0.4356], ["Zr", 0.3042, 0.7821, 0.4808], ["O", 0.4816, 0.3287, 0.8533], ["Si", 0.2574, 0.0457, 0.6473], ["Zr", 0.1531, 0.0032, 0.4663], ["Zr", 0.9691, 0.148, 0.4736], ["O", 0.906, 0.0471, 0.3988], ["Zr", 0.6243, 0.8478, 0.6867], ["O", 0.9144, 0.3176, 0.7898], ["Zr", 0.8019, 0.1212, 0.7592], ["O", 0.1448, 0.1617, 0.4247], ["O", 0.7958, 0.5848, 0.6298], ["O", 0.7811, 0.9747, 0.6367], ["Zr", 0.8327, 0.1647, 0.6071], ["O", 0.0865, 0.5942, 0.8057], ["O", 0.1508, 0.3504, 0.3652], ["Zr", 0.4567, 0.8425, 0.3632], ["O", 0.8406, 0.2019, 0.6873], ["O", 0.0295, 0.4131, 0.6146], ["O", 0.0316, 0.8039, 0.5963], ["O", 0.5169, 0.3961, 0.622], ["Zr", 0.0585, 0.4463, 0.5328], ["O", 0.2842, 0.5584, 0.6521], ["O", 0.1223, 0.6608, 0.6497], ["Zr", 0.7756, 0.3601, 0.4285], ["O", 0.0171, 0.1624, 0.7394], ["O", 0.5128, 0.2224, 0.3028], ["O", 0.5901, 0.3789, 0.4231], ["Zr", 0.2544, 0.4887, 0.4284], ["O", 0.5013, 0.8447, 0.5104], ["O", 0.0126, 0.7342, 0.34], ["O", 0.4496, 0.0785, 0.8115], ["Zr", 0.7739, 0.6279, 0.7309], ["O", 0.2372, 0.5815, 0.4961], ["O", 0.5142, 0.7795, 0.3035], ["Zr", 0.9577, 0.0123, 0.6828], ["O", 0.6072, 0.5819, 0.8889], ["O", 0.765, 0.5499, 0.5173], ["O", 0.18, 0.9325, 0.8442], ["O", 0.3327, 0.2589, 0.3515], ["O", 0.7415, 0.3265, 0.2263], ["O", 0.5275, 0.7687, 0.608], ["O", 0.2541, 0.1377, 0.5994], ["O", 0.4419, 0.9509, 0.4329], ["O", 0.5234, 0.3304, 0.5291], ["Si", 0.6163, 0.4757, 0.8474], ["Si", 0.1293, 0.5238, 0.658], ["Zr", 0.7289, 0.3118, 0.3026], ["O", 0.136, 0.0165, 0.6862], ["O", 0.9342, 0.7608, 0.7701], ["O", 0.8914, 0.3776, 0.3639], ["Zr", 0.1105, 0.7843, 0.7931], ["Zr", 0.7824, 0.8507, 0.4172], ["Si", 0.1547, 0.8085, 0.3724], ["O", 0.5227, 0.9578, 0.6669], ["Si", 0.1633, 0.2041, 0.5803], ["O", 0.741, 0.3051, 0.6175], ["O", 0.8522, 0.5773, 0.416], ["O", 0.628, 0.2051, 0.4829], ["Si", 0.878, 0.7459, 0.6159], ["Zr", 0.5662, 0.5024, 0.4801], ["O", 0.6513, 0.7033, 0.4677], ["O", 0.8692, 0.5222, 0.7276], ["O", 0.7511, 0.4704, 0.8663], ["O", 0.7858, 0.7313, 0.3609], ["O", 0.3911, 0.4472, 0.4464], ["O", 0.3702, 0.1431, 0.463], ["O", 0.3597, 0.3677, 0.6909], ["O", 0.0311, 0.152, 0.6201], ["O", 0.644, 0.5479, 0.7898], ["O", 0.2871, 0.7732, 0.5655], ["O", 0.2691, 0.9168, 0.6276], ["Zr", 0.9673, 0.6711, 0.4845], ["O", 0.1306, 0.7114, 0.4248], ["Zr", 0.329, 0.1343, 0.8395], ["O", 0.9234, 0.4561, 0.4836], ["O", 0.2522, 0.366, 0.5771], ["O", 0.6634, 0.1858, 0.7494], ["O", 0.1919, 0.9603, 0.3926], ["Si", 0.0628, 0.4544, 0.7816], ["Zr", 0.4339, 0.5364, 0.6242], ["O", 0.0692, 0.1381, 0.3192], ["Zr", 0.689, 0.4297, 0.5818], ["Si", 0.4852, 0.1816, 0.5081], ["O", 0.5885, 0.9308, 0.7591], ["O", 0.782, 0.964, 0.4918], ["Zr", 0.4693, 0.9273, 0.5917], ["Si", 0.1493, 0.7565, 0.5978], ["O", 0.6388, 0.9114, 0.4037], ["Zr", 0.6349, 0.0243, 0.4685], ["O", 0.2836, 0.8319, 0.3385], ["O", 0.5349, 0.5794, 0.5521], ["O", 0.4399, 0.0647, 0.5502], ["O", 0.7979, 0.171, 0.3005], ["Si", 0.4689, 0.3179, 0.6784], ["Zr", 0.6481, 0.7922, 0.5424], ["Si", 0.8536, 0.6353, 0.3561], ["O", 0.4039, 0.1506, 0.6782], ["O", 0.5816, 0.6512, 0.6842], ["O", 0.356, 0.6869, 0.4097], ["Zr", 0.207, 0.3033, 0.7475], ["O", 0.0855, 0.3488, 0.4656], ["O", 0.1009, 0.1201, 0.5238], ["O", 0.1731, 0.8584, 0.5008], ["O", 0.6103, 0.3786, 0.7086], ["O", 0.6315, 0.2029, 0.3757], ["O", 0.1817, 0.2047, 0.8763], ["O", 0.7979, 0.9432, 0.7345], ["O", 0.2689, 0.8651, 0.7456], ["Si", 0.1835, 0.2247, 0.3656], ["O", 0.1801, 0.4168, 0.7997], ["Zr", 0.7693, 0.3408, 0.7012], ["O", 0.2745, 0.1973, 0.7778], ["O", 0.9527, 0.8472, 0.4591], ["O", 0.772, 0.5046, 0.3192], ["H", 0.7457, 0.2635, 0.2025], ["H", 0.4631, 0.2435, 0.2777], ["H", 0.035, 0.0421, 0.3172], ["H", 0.57, 0.7635, 0.28], ["H", 0.1269, 0.1786, 0.9079], ["H", 0.7729, 0.4108, 0.8474], ["H", 0.2021, 0.2961, 0.8683], ["H", 0.5738, 0.6359, 0.8729]]}, "definitions": "The barrier for holes is the channel's valence edge less the insulator's, and that for electrons is the insulator's conduction edge less the channel's. By our own rule, the glass's valence edge passes over one filled level for every 20 anions, which in oxides usually puts it 0.2 to 0.7 eV under the highest, and with nitrogen can put it further. Its conduction edge passes over up to as many empty levels that are spread over fewer than ten atoms.", "run_times": ["r²SCAN and HSE06 on the channel in our DFT code, 2 runs (3 to 12 atoms): 24 to 45 s each on 16 vCPUs (AMD EPYC, Intel Xeon).", "melt, quench and vibrations of the glass with PET-MAD, 6 runs (102 atoms): 1,764 to 1,959 s each on 4 vCPUs (AMD EPYC).", "r²SCAN relaxation of the glass in our DFT code, 6 runs (102 atoms): 129 to 312 s each on 16 vCPUs (AMD EPYC, Intel Xeon).", "levels of the glass in our DFT code, once with HSE06 and twice with dielectric-dependent PBE0, 6 runs (102 atoms): 191 to 314 s each on 16 vCPUs (AMD EPYC, Intel Xeon).", "melt and quench of the film with PET-MAD, 16 runs (132 atoms): 923 to 4,598 s each on 4 vCPUs (AMD EPYC, Intel Xeon).", "relaxation of the sheet on the film with PET-MAD and D3, 16 runs (168 atoms): 529 to 908 s each on 4 vCPUs (AMD EPYC).", "r²SCAN+rVV10 relaxation of the stack in our DFT code, 16 runs (168 atoms): 75 to 250 s each on 16 vCPUs (AMD EPYC, Intel Xeon)."]}